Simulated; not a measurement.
{"formula": "ScPtSi", "space_group": "Pnma", "property": "relaxed structure and formation energy", "method": {"name": "r²SCAN", "program": "dft", "known_error": "On alloys and other crystals with few anions or none in our tests, it missed measured formation enthalpies by 0.05 eV per atom and volumes by 1.5% on average."}, "notes": ["A learned potential took the relaxation's first steps, and DFT finished it. No distortion of lower symmetry was looked for, except any that an order of spins or orbitals brings, so the crystal may be unstable against one.", "The values with spin–orbit coupling rest on a further run, with no atom moved. All the others leave it out.", "The hull is built from a list of measured and predicted phases of these elements, in the same method. Most of those were relaxed by a learned potential and then loosely by DFT, which in a few left the potential's cell as it was.", "In our tests the cohesive energies of 22 transition metals missed by 0.4 eV per atom on average, and a compound carries its elements' errors in proportion.", "The states at the Fermi level are averaged over about 0.1 eV.", "The formation energy is relative to hcp Sc (ferromagnetic in r²SCAN, unlike the real metal; the moments lower it by about 40 meV per atom), fcc Pt and diamond Si."], "values": {"formation_energy_eV_per_atom": -1.272, "energy_above_hull_meV_per_atom": 0, "cohesive_energy_eV_per_atom": 6.06, "band_gap_eV": 0.0, "states_at_fermi_level_per_eV_per_atom": 0.37, "unenhanced_sommerfeld_coefficient_mJ_per_K2_per_mol_of_atoms": 0.86, "density_g_per_cm3": 8.96, "volume_Å3_per_atom": 16.57, "magnetic_order": "none", "formation_energy_with_spin_orbit_eV_per_atom": -1.268, "band_gap_with_spin_orbit_eV": 0.0, "states_at_fermi_level_with_spin_orbit_per_eV_per_atom": 0.36, "dimensions_of_bonding": 3, "is_polar": false, "nearest_neighbours_Å": {"Pt–Si": 2.44, "Sc–Pt": 2.86}, "neighbours": {"Sc": "6 Pt at 2.86 to 3.09 Å, 6 Si at 2.86 to 3.11 Å and 4 Sc (2 at 3.38 and 2 at 3.58 Å)", "Pt": "4 Si (2 at 2.44, 1 at 2.46 and 1 at 2.59 Å) and 6 Sc at 2.86 to 3.09 Å", "Si": "4 Pt (2 at 2.44, 1 at 2.46 and 1 at 2.59 Å) and 6 Sc at 2.86 to 3.11 Å"}, "shortest_distances_of_other_pairs_Å": {"Si–Si": 3.53, "Pt–Pt": 3.58}, "lowest_mixture_of_other_formulas": [{"formula": "Sc3Pt2Si3", "space_group": "Cmcm", "share_of_atoms": 0.533, "formation_energy_eV_per_atom": -1.164, "structure_is_by_analogy": true}, {"formula": "Sc2Pt3Si2", "space_group": "Pbam", "share_of_atoms": 0.467, "formation_energy_eV_per_atom": -1.274, "structure_is_from": "the Materials Project"}], "energy_above_that_mixture_meV_per_atom": -56}, "structure": {"cell": {"a": 6.61, "b": 4.138, "c": 7.27}, "sites": [["Sc", "4c", 0.0023, 0.25, 0.2011], ["Pt", "4c", 0.2995, 0.25, 0.9159], ["Si", "4c", 0.1912, 0.25, 0.5923]], "relaxed_in": "r²SCAN", "before_relaxation": {"source": "a calculated one from the Materials Project", "space_group": "Pnma", "cell": {"a": 6.608, "b": 4.148, "c": 7.268}, "sites": [["Sc", "4c", 0.0019, 0.25, 0.2018], ["Pt", "4c", 0.3004, 0.25, 0.9165], ["Si", "4c", 0.1925, 0.25, 0.5925]]}}, "notes_on_the_results": {"notes": ["Learned potentials relaxed some other structures of this formula and put them higher, and DFT didn't calculate them. The nearest is in space group P-62m, and is estimated to lie about 110 meV per atom higher.", "The relaxed crystal is itself among the listed phases, one from the Materials Project, and the Materials Project or the COD lists a sample in its space group.", "No lower state came from starting with parallel spins."]}, "run_times": {"relaxation_and_ground_state": ["r²SCAN single point, 5 runs (12 atoms): from 10 s (168 k-points, light settings) to 34 s (168 k-points, spin-polarised, light settings) on 4 vCPUs (AMD EPYC), summing to 1.8 min.", "r²SCAN relaxation (12 atoms, 192 k-points, 5 steps): 15 s on 16 vCPUs (AMD EPYC).", "r²SCAN single point with band energies (12 atoms, 224 k-points, bands at 219 k-points): 17 s on 16 vCPUs (AMD EPYC).", "r²SCAN single point with density of states (12 atoms, 108 k-points, 864-point k-mesh for the density of states): 5 s on 16 vCPUs (AMD EPYC).", "r²SCAN+SOC single point with density of states (12 atoms, 108 k-points, 864-point k-mesh for the density of states): 3.0 min on 16 vCPUs (Intel Xeon).", "Together these used 65 vCPU-minutes."]}}